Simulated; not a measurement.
{"subject": "Diffusion of one Mo adatom on Ru(0001) with a quarter monolayer of C", "series": ["Adatoms on Ru(0001) with a quarter monolayer of C, in which the adatom changes", "Mo adatoms on Ru(0001), with a quarter monolayer of an adsorbate, in which the adsorbate changes"], "substrate": "The cell has Ru₆₄C₄ and one adatom, in 10.79 × 10.79 Å at 60°, and is 23.2 Å high. It was cut from the hcp crystal (a = 2.697 Å in r²SCAN+rVV10, and r²SCAN+rVV10's c/a of 1.577), with close-packed rows along x, and its lowest 32 atoms are held. The added element's arrangement is a chosen model, p(2×2) and begun in the hcp hollows, and wasn't compared with others, such as mixed, clustered or misfitted ones. The clean slab was relaxed in each semilocal method, also from one random shake, which found nothing lower by over 0.02 eV. No other reconstruction was tried, whatever the real face does.", "method": {"r²SCAN+rVV10": "Plane-wave PAW in the DFT code, with a cutoff of 450 eV (the middle of a smooth one), 3 × 3 k-points centred on Γ, Gaussian smearing of 0.15 eV extrapolated to zero, and a dipole correction. Sites and saddles were run without spin, unless a test of each found a lower magnetic state. Each site and saddle is converged to 0.03 eV/Å on DFT's own forces, and each saddle's DFT curvature along its path is negative or nearly zero, unless a doubt says otherwise. Forces had an SCF tolerance of 1e-6 eV an atom, which is looser than the default. Each energy had the default, and the program's search for lower electronic states.", "PBEsol": "Converged in the same way at its own lattice constant (-0.2%), with a cutoff of 420 eV. Its points began at r²SCAN+rVV10's, and it had no search of its own for other sites or paths.", "RPBE": "Converged in the same way at its own lattice constant (+1.4%), with a cutoff of 420 eV. r²SCAN+rVV10's points didn't give its barriers, so it had a search of its own, from those paths.", "search": "The learned potential PET-MAD-S v1.6.0 and then PET-OMAD-S v1.0.0, corrected to this case's 16 r²SCAN+rVV10 points, proposed the structures. From 10 unlike places it found 3 sites and traced 3 paths between sites. Exchange with the surface's atoms isn't covered. Every energy here is DFT's, but which sites a saddle joins, and the stability of each point in other directions, rest on that corrected potential.", "left_out": "The energies have no zero-point or thermal part, and no spin–orbit coupling. The cell is neutral, and the surface has no defects but those named."}, "known_errors": ["No measurement on a strained, capped, alloyed or partly covered metal was compared. Against 87 measured barriers on flat faces, mostly of metals, r²SCAN+rVV10's median error is 26% (0.08 eV), more often too high than too low, which misses our mark of 20%. Between cases that share an adatom or a substrate and differ by over 0.1 eV, it has the right order in 169 of 186 pairs, with a mean error of 47% of the mean difference. The measurements have errors too, and those of different laboratories sometimes differ severalfold. On the 67 that all three have, the median errors are 25% in r²SCAN+rVV10, 26% in PBEsol and 19% in RPBE.", "Against 26 measured adsorption energies of metal atoms, nearly all on metals, r²SCAN+rVV10's median error is 26% (0.53 eV; always guessing the measured median gives 15%), and it binds too strongly in 21. That misses our mark of 10%.", "A harder search from other starts, begun on another potential, was made for 24 random cases of this sort. It changed none of 31 barriers by over 0.03 eV, and 2 more had a value in only one of the searches. Rearranged structures are only met by chance, and it met one over 0.1 eV below the usual search's lowest in 1 of those cases. In one its lowest site was 1.6 eV (20%) higher.", "In 15 random cases on flat metals, two more layers with a finer k-mesh and more vacuum changed barriers by a mean of 0.01 eV (2% of their mean size) and at most 0.03 eV, and adsorption energies by a mean of 0.04 eV (1% or less of their mean size) and at most 0.14 eV. In 1 case the larger cell gave no barrier. In one more the two cells' lowest sites were unlike structures, 2.8 eV apart.", "In 11 random cases on flat metals, a wider cell changed barriers by a mean of 0.01 eV (3% of their mean size) and at most 0.07 eV, and adsorption energies by a mean of 0.04 eV (1% of their mean size) and at most 0.11 eV. In one more the two cells' lowest sites were unlike structures, 1.1 eV apart."], "meanings": "An adsorption energy is from the clean slab and the free atom, and is negative where the atom binds. A barrier for hopping is the highest saddle on the lowest route that was found from the adatom's lowest site to a copy of it, less that site's energy. A structure counts as rearranged, and not as a site, if an atom of the slab has left its place, or if the adatom lies over 2 Å below where it would touch the slab from above (by covalent radii). The capping C isn't counted in that height, so a site may lie between the caps or under them. At a site the C may have moved to the next hollow, but not off the slab.", "energies_eV": {"barrier for hopping, in the easiest direction": {"r²SCAN+rVV10": 0.57, "PBEsol": 0.582, "RPBE": 0.527}, "adsorption energy": {"r²SCAN+rVV10": -4.654, "PBEsol": -5.793, "RPBE": -4.447}}, "agreement_between_methods": ["The barrier for hopping spans 0.055 eV among these 3 methods, or 10% of their mean size.", "The adsorption energy spans 1.346 eV among these 3 methods, or 27% of their mean size.", "They agree on the sign of each energy that more than one of them gives."], "rates_per_second": {"about": "At 25, 100, 250 and 400 °C, for crossing one copy of that saddle from the site that its barrier counts from, by transition-state theory with no tunnelling or recrossing. The prefactors haven't been checked against measurements, and an error of 0.1 eV in a barrier changes a rate 49-fold at 25 °C and 5.6-fold at 400 °C.", "hopping, in the easiest direction": {"prefactor": "6.2e12, 7.8e12, 1.1e13, 1.4e13 (assumed to be kT/h, so these rates may be tenfold off or more)", "r²SCAN+rVV10": "1.4e3, 1.6e5, 3.5e7, 7.6e8", "PBEsol": "9.0e2, 1.1e5, 2.7e7, 6.2e8", "RPBE": "7.7e3, 5.9e5, 9.1e7, 1.6e9", "fastest_over_slowest": "8.5, 5.5, 3.4, 2.6"}}, "routes_in_r²SCAN+rVV10": {"barrier for hopping, in the easiest direction": "Routes of this height span the whole plane. On the corrected potential one of them has 4 moves, of 1.9, 0.3, 1.9 and 1.5 Å, and advances by (5.4, 0.0) Å."}, "sites_and_saddles_in_r²SCAN+rVV10": {"lowest site": {"place": "a bridge", "nearest_neighbours_A": "1 C at 2.01, 1 Ru at 2.32, 1 Ru at 2.39", "height_over_the_clean_slab's_outermost_atom_A": 0.8, "most_displaced_atom_of_the_slab": "C, by 0.27 Å", "adatom's_Bader_charge_e": 0.83, "adatom's_Hirshfeld_moment_muB": 0.0, "change_in_the_work_function_eV": -0.93, "atoms_around_the_adatom_A": "Mo 0.00 0.00 0.00; C -1.26 -1.47 -0.54; Ru 1.40 0.02 -1.85; Ru -1.43 0.08 -1.91; Ru -0.04 2.34 -1.73; Ru 0.08 -2.30 -1.79; C 1.39 3.18 -0.76; Ru -2.68 -2.29 -1.77; Ru -2.63 2.36 -1.83; Ru 2.68 -2.32 -1.81; Ru 0.01 0.85 -3.95; Ru 2.77 2.36 -1.82"}, "saddle of the hop": {"energy_over_the_lowest_site_eV": 0.57, "nearest_neighbours_A": "1 C at 1.98, 1 Ru at 2.24, 1 Ru at 2.55", "height_over_the_clean_slab's_outermost_atom_A": 0.85, "most_displaced_atom_of_the_slab": "C, by 1.09 Å, with its neighbours 1 Ru at 1.94, 1 Mo at 1.98, 1 Ru at 1.99 Å", "adatom's_Bader_charge_e": 0.81, "adatom's_Hirshfeld_moment_muB": 0.0, "change_in_the_work_function_eV": -0.9, "adatom's_rough_share_of_the_motion_along_the_path": 0.47, "atoms_around_the_adatom_A": "Mo 0.00 0.00 0.00; C 0.79 -1.75 -0.51; Ru 0.89 0.92 -1.84; Ru -0.62 -1.59 -1.90; Ru -1.80 0.77 -1.85; Ru 2.22 -1.54 -1.81; Ru -0.45 3.14 -1.86; Ru -3.17 -1.54 -1.87; Ru 3.51 0.82 -1.97; Ru 0.85 -0.71 -4.03"}, "other site 1": {"energy_over_the_lowest_site_eV": 0.005, "nearest_neighbours_A": "1 C at 1.95, 1 Ru at 2.35, 2 Ru at 2.54", "height_over_the_clean_slab's_outermost_atom_A": 0.86, "most_displaced_atom_of_the_slab": "C, by 1.68 Å, with its neighbours 1 Ru at 1.93, 1 Mo at 1.95, 1 Ru at 2.11, 1 Ru at 2.12 Å", "adatom's_Bader_charge_e": 0.77, "adatom's_Hirshfeld_moment_muB": 0.0, "change_in_the_work_function_eV": -0.99, "atoms_around_the_adatom_A": "Mo 0.00 0.00 0.00; C 0.00 -1.86 -0.58; Ru 0.00 1.41 -1.88; Ru -1.44 -0.97 -1.85; Ru 1.44 -0.97 -1.85; Ru -2.65 1.34 -1.96; Ru 2.66 1.34 -1.96; Ru 0.00 -3.28 -1.89; Ru 0.00 -0.20 -4.04"}}, "in_the_other_searches": {"RPBE": {"lowest site": {"nearest_neighbours_A": "1 C at 1.96, 1 Ru at 2.37, 2 Ru at 2.57", "size_of_the_adatom's_moment_muB": 0.0}, "saddle of the easiest hop": {"nearest_neighbours_A": "1 C at 1.99, 1 Ru at 2.27, 1 Ru at 2.59", "size_of_the_adatom's_moment_muB": 0.0}}}, "clean_surface": {"work_function_eV": {"r²SCAN+rVV10": 5.55, "PBEsol": 5.54, "RPBE": 5.29}, "top_layer's_d_band_centre_from_the_Fermi_level_eV": {"r²SCAN+rVV10": {"Ru": -1.65}}}, "free_atom": {"moment_muB": {"r²SCAN+rVV10": 6.0, "PBEsol": 6.0, "RPBE": 6.0}}, "run_times": ["r²SCAN+rVV10 relaxation of a bulk metal in the DFT code (2 atoms): 12 s on 8 vCPUs (AMD EPYC).", "r²SCAN+rVV10 relaxation of a clean slab (68 atoms): 675 s on 16 vCPUs (AMD EPYC).", "search for sites and paths on the learned potential PET-MAD-S v1.6.0 (69 atoms): 112 s on 8 vCPUs (Intel Xeon).", "r²SCAN+rVV10 single points that steer the search in the DFT code, 4 runs (69 atoms): 171 to 718 s each on 16 vCPUs (AMD EPYC, Intel Xeon).", "search for sites and paths on the learned potential PET-OMAD-S v1.0.0, corrected to the DFT points so far, 6 runs (69 atoms): 127 to 259 s each on 8 vCPUs (AMD EPYC, Intel Xeon).", "r²SCAN+rVV10 points that settle a minimum, and its search for lower states, in the DFT code, 2 runs (69 atoms): 934 to 1,017 s each on 16 vCPUs (AMD EPYC).", "r²SCAN+rVV10 points that settle a saddle, and its search for lower states, in the DFT code (69 atoms): 1,164 s on 16 vCPUs (AMD EPYC).", "r²SCAN+rVV10 single point of a clean slab, with the search for lower states, in the DFT code (68 atoms): 633 s on 16 vCPUs (AMD EPYC).", "r²SCAN+rVV10 states of a free atom in the DFT code (1 atoms): 25 s on 8 vCPUs (AMD EPYC).", "PBEsol relaxation of a bulk metal in the DFT code (2 atoms): 8 s on 8 vCPUs (AMD EPYC).", "PBEsol relaxation of a clean slab, 2 runs (68 atoms): 26 to 266 s each on 16 vCPUs (AMD EPYC).", "PBEsol single point of a clean slab, with the search for lower states, in the DFT code (68 atoms): 239 s on 16 vCPUs (AMD EPYC).", "PBEsol states of a free atom in the DFT code (1 atoms): 10 s on 8 vCPUs (AMD EPYC).", "PBEsol points that settle a saddle, and its search for lower states, in the DFT code (69 atoms): 508 s on 16 vCPUs (AMD EPYC).", "PBEsol points that settle a minimum, and its search for lower states, in the DFT code, 2 runs (69 atoms): 361 to 937 s each on 16 vCPUs (AMD EPYC 9755, Intel Xeon).", "RPBE relaxation of a bulk metal in the DFT code (2 atoms): 8 s on 8 vCPUs (AMD EPYC).", "RPBE relaxation of a clean slab, 2 runs (68 atoms): 34 to 379 s each on 16 vCPUs (AMD EPYC).", "RPBE single point of a clean slab, with the search for lower states, in the DFT code (68 atoms): 320 s on 16 vCPUs (AMD EPYC).", "RPBE states of a free atom in the DFT code (1 atoms): 9 s on 8 vCPUs (AMD EPYC).", "RPBE points that settle a saddle, and its search for lower states, in the DFT code, 2 runs (69 atoms): 442 to 1,066 s each on 16 vCPUs (Intel Xeon).", "RPBE points that settle a minimum, and its search for lower states, in the DFT code, 2 runs (69 atoms): 278 to 435 s each on 16 vCPUs (AMD EPYC, Intel Xeon).", "RPBE single points that steer the search in the DFT code, 2 runs (69 atoms): 54 to 74 s each on 16 vCPUs (AMD EPYC, Intel Xeon)."]}